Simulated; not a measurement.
{"formula": "AgNbO3", "space_group": "Cmcm", "property": "phonon spectrum", "method": {"name": "harmonic phonons by finite displacements in r²SCAN", "program": "Our DFT code for the forces and phonopy 4.13 for the interpolation, with our own scripts for the force constants and sums", "known_error": "In our tests of r²SCAN, 11 of 136 crystals with a measured structure had an imaginary mode, and in 7 crystals whose lowest mode was at 20i to 73i cm⁻¹, VASP's lay within 9 cm⁻¹ of it."}, "notes": ["The force constants are from frozen waves at 6 distinct wavevectors, on a superlattice that is at least 11 Å across.", "The LO–TO splitting is from Born charges and ε∞ found by perturbation theory in our DFT code with r²SCAN.", "The zone's boundary is listed only where a wave doubles the cell.", "The dispersion's lines are in the reciprocal axes of the conventional cell, and run from Γ up to the wave that doubles the primitive cell. A point with * is interpolated, which is least sure for the lowest branches, and can make a real mode imaginary. At ζ = 0 the longitudinal modes have their shift for that direction.", "A negative frequency is an imaginary one.", "Wavevectors q are in the reciprocal axes of the conventional cell.", "The remaining notes are on the crystal's structure and ground state.", "A real form can lie above another if it is made at high pressure or temperature. DFT can also misrank two forms, as r²SCAN puts rutile above anatase, and hcp Co above bcc.", "r²SCAN puts Cu's and Ag's filled d levels too high, so such a compound's gap is typically 0.8 to 1.5 eV too narrow, and can close."], "caution": "Some of these results are doubtful; see the notes after them.", "structure": {"cell": {"a": 7.806, "b": 7.87, "c": 7.886}, "sites": [["Ag", "4c", 0, 0.0041, 0.25], ["Ag", "4c", 0, 0.5061, 0.25], ["Nb", "8d", 0.25, 0.25, 0], ["O", "8e", 0.209, 0, 0], ["O", "8f", 0, 0.2889, 0.0343], ["O", "8g", 0.2154, 0.7436, 0.25]], "relaxed_in": "r²SCAN", "starting_structure": "a calculated one from the Materials Project"}, "values": {"has_imaginary_modes": true, "most_imaginary_frequency_cm-1": -195, "most_imaginary_at": "Γ", "highest_frequency_cm-1": 889, "optical_frequencies_at_gamma_cm-1": [-195, -184, -184, -123, -122, -100, -34, 64, 66, 67, 69, 77, 88, 92, 100, 102, 103, 103, 105, 107, 117, 124, 177, 193, 195, 217, 217, 223, 238, 254, 278, 283, 295, 297, 298, 332, 336, 337, 364, 378, 394, 400, 402, 406, 425, 438, 439, 441, 462, 468, 471, 475, 501, 527, 794, 845, 889], "frequencies_at_zone_boundary_cm-1": {"q = (0, 0, 1/2)": [-149, -149, -143, -143, 54, 54, 57, 57, 68, 68, 71, 71, 88, 88, 89, 89, 106, 106, 124, 124, 140, 140, 142, 142, 185, 185, 206, 206, 215, 215, 235, 235, 252, 252, 255, 255, 327, 327, 327, 327, 376, 376, 385, 385, 410, 410, 418, 418, 446, 446, 457, 457, 468, 468, 511, 511, 782, 782, 869, 869], "q = (1, 0, 0)": [-141, -138, -132, -128, -102, -99, -43, 59, 60, 68, 71, 71, 77, 79, 80, 81, 92, 94, 99, 106, 110, 117, 121, 151, 212, 221, 236, 242, 245, 251, 263, 266, 271, 280, 292, 296, 303, 314, 315, 332, 365, 379, 379, 381, 395, 404, 413, 424, 437, 442, 443, 444, 444, 450, 505, 522, 781, 789, 848, 853], "q = (1/2, 1/2, 0)": [-116, -115, 58, 59, 61, 62, 69, 73, 78, 78, 79, 81, 86, 94, 134, 136, 147, 153, 164, 166, 177, 182, 183, 187, 195, 201, 204, 208, 234, 236, 239, 241, 242, 245, 264, 274, 294, 298, 327, 333, 352, 352, 363, 368, 411, 414, 420, 425, 446, 448, 469, 471, 491, 493, 495, 497, 801, 802, 852, 852], "q = (1, 0, 1/2)": [-111, -111, -107, -107, 59, 59, 60, 60, 74, 74, 76, 76, 82, 82, 90, 90, 139, 139, 177, 177, 187, 187, 202, 202, 206, 206, 215, 215, 241, 241, 250, 250, 272, 272, 273, 273, 298, 298, 313, 313, 354, 354, 363, 363, 423, 423, 428, 428, 429, 429, 436, 436, 495, 495, 502, 502, 819, 819, 826, 826], "q = (1/2, 1/2, 1/2)": [58, 58, 59, 59, 72, 72, 74, 74, 78, 78, 85, 85, 124, 124, 142, 142, 156, 156, 170, 170, 180, 180, 195, 195, 208, 208, 210, 210, 214, 214, 218, 218, 258, 258, 265, 265, 325, 325, 327, 327, 339, 339, 344, 344, 406, 406, 413, 413, 479, 479, 484, 484, 485, 485, 487, 487, 832, 832, 832, 832]}, "dispersion_cm-1": {"(ζ, 0, 0)": {"ζ = 0": [-195, -183, -123, -122, -100, -34, 0, 0, 0, 64, 65, 67, 69, 77, 88, 92, 95, 100, 103, 103, 105, 107, 117, 123, 177, 193, 195, 217, 217, 223, 237, 254, 278, 283, 295, 297, 298, 320, 332, 337, 357, 378, 394, 396, 400, 402, 406, 425, 438, 439, 441, 468, 471, 475, 501, 527, 747, 794, 845, 889], "ζ = 1/2*": [-148, -122, -105, -83, -35, 56, 61, 62, 64, 64, 75, 80, 80, 83, 85, 87, 96, 114, 131, 152, 175, 177, 188, 197, 197, 198, 215, 215, 222, 233, 240, 247, 270, 274, 277, 290, 295, 298, 325, 334, 348, 349, 391, 396, 405, 417, 429, 431, 436, 438, 459, 474, 481, 495, 501, 509, 787, 822, 828, 880], "ζ = 1": [-141, -138, -132, -128, -102, -99, -43, 59, 60, 68, 71, 71, 77, 79, 80, 81, 92, 94, 99, 106, 110, 117, 121, 151, 212, 221, 236, 242, 245, 251, 263, 266, 271, 280, 292, 296, 303, 314, 315, 332, 365, 379, 379, 381, 395, 404, 413, 424, 437, 442, 443, 444, 444, 450, 505, 522, 781, 789, 848, 853]}, "(0, ζ, 0)": {"ζ = 0": [-184, -183, -123, -122, -100, -34, 0, 0, 0, 64, 66, 67, 68, 77, 88, 92, 100, 102, 103, 103, 105, 107, 107, 123, 177, 193, 195, 217, 217, 223, 238, 254, 276, 283, 295, 297, 298, 332, 336, 337, 358, 364, 394, 396, 400, 402, 406, 425, 438, 439, 444, 462, 471, 475, 501, 527, 755, 794, 845, 889], "ζ = 1/2*": [-153, -147, -108, -102, 51, 54, 61, 65, 66, 70, 75, 80, 82, 86, 92, 94, 108, 115, 126, 134, 138, 166, 180, 181, 186, 196, 205, 209, 234, 235, 237, 238, 245, 266, 267, 268, 297, 303, 329, 337, 345, 351, 377, 395, 404, 409, 413, 427, 430, 436, 451, 456, 458, 476, 488, 509, 779, 809, 822, 870], "ζ = 1": [-141, -138, -132, -128, -102, -99, -43, 59, 60, 68, 71, 71, 77, 79, 80, 81, 92, 94, 99, 106, 110, 117, 121, 151, 212, 221, 236, 242, 245, 251, 263, 266, 271, 280, 292, 296, 303, 314, 315, 332, 365, 379, 379, 381, 395, 404, 413, 424, 437, 442, 443, 444, 444, 450, 505, 522, 781, 789, 848, 853]}, "(0, 0, ζ)": {"ζ = 0": [-195, -184, -124, -123, -100, -34, 0, 0, 0, 64, 66, 67, 69, 77, 88, 92, 100, 101, 102, 103, 103, 107, 117, 120, 177, 193, 195, 217, 217, 223, 238, 254, 278, 283, 295, 297, 298, 322, 332, 336, 364, 378, 389, 394, 400, 402, 406, 425, 438, 440, 441, 462, 468, 475, 501, 527, 760, 794, 845, 889], "ζ = 1/4*": [-179, -169, -129, -127, 30, 31, 48, 62, 62, 65, 66, 70, 77, 81, 82, 90, 92, 99, 106, 108, 116, 120, 122, 138, 168, 193, 202, 210, 210, 212, 230, 245, 265, 279, 281, 305, 308, 316, 324, 331, 366, 378, 389, 394, 398, 409, 421, 423, 432, 446, 446, 457, 465, 477, 503, 522, 768, 791, 852, 884], "ζ = 1/2": [-149, -149, -143, -143, 54, 54, 57, 57, 68, 68, 71, 71, 88, 88, 89, 89, 106, 106, 124, 124, 140, 140, 142, 142, 185, 185, 206, 206, 215, 215, 235, 235, 252, 252, 255, 255, 327, 327, 327, 327, 376, 376, 385, 385, 410, 410, 418, 418, 446, 446, 457, 457, 468, 468, 511, 511, 782, 782, 869, 869]}}, "density_of_states": {"bin_width_cm-1": 50, "percent_of_modes": [2, 19, 8, 10, 10, 8, 8, 5, 9, 8, 2, 0, 0, 0, 0, 2, 4, 2], "percent_imaginary": 4.7}, "mean_frequency_cm-1": null, "zero_point_energy_meV_per_atom": null, "vibrational_entropy_J_per_K_mol_atoms": null, "isochoric_heat_capacity_J_per_K_mol_atoms": null}, "ground_state": {"method": "r²SCAN", "program": "our DFT code", "energy_above_hull_meV_per_atom": 25, "magnetic_order": "none"}, "notes_on_the_results": {"notes": ["There are imaginary modes at 5 of the 6 wavevectors that were calculated. The lowest calculated mode is 195i cm⁻¹ at Γ. It has 63% of its kinetic energy on O and 36% on Nb, and moves the atoms mostly along b. O moves furthest. So the crystal would distort at 0 K, unless zero-point motion prevents it. Heat can make such a structure stable, which harmonic phonons can't show.", "The optical frequencies at Γ are without the shift of the longitudinal modes, which takes none above the highest.", "The sums over the modes don't count as values, since they need every mode to be real. With every imaginary mode, which is 4.7% of all, taken as a real one of the same size, the sums over the zone give a mean frequency of 279 cm⁻¹, a zero-point energy of 51.8 meV per atom, and at 298 K an entropy of 27.0 and a heat capacity of 20.8 J/(K·mol of atoms). The lowest gap in the spectrum runs from 528 to 747 cm⁻¹.", "The remaining notes are on the crystal's structure and ground state.", "The crystal lies 25 meV per atom above another structure of this formula, one built by analogy in space group C2/m.", "Another structure of this formula, a measured one (COD 1100916) in space group Pbcm, lies 9 meV per atom below the crystal."]}, "run_times": {"this_property": ["Our DFT code, r²SCAN single point (20 atoms, 128 k-points): 22 s on 4 vCPUs (AMD EPYC).", "Our DFT code, r²SCAN single point, 82 runs: from 16 s (20 atoms, 128 k-points) to 75 s (40 atoms, 4×4×4 k-mesh) on 16 vCPUs, summing to 55 min.", "Our DFT code, r²SCAN DFPT permittivity and Born charges with their ground state (20 atoms, 96 k-points, further k-points of its own for the field's response): 70 s on 16 vCPUs (AMD EPYC).", "phonopy, phonon spectrum and thermal properties from given force constants (20 atoms): 4 s on 4 vCPUs (AMD EPYC).", "phonopy, phonon density of states from given force constants (20 atoms): 3 s on 4 vCPUs (AMD EPYC).", "phonopy, phonon dispersion from given force constants (20 atoms): 1 s on 4 vCPUs (AMD EPYC).", "Together these used 15 vCPU-hours."]}}